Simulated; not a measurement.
{"formula": "Hf3Ru4Ge", "space_group": "Pmmm", "property": "relaxed structure and formation energy", "method": {"name": "r²SCAN", "program": "dft", "known_error": "On alloys and other crystals with few anions or none in our tests, it missed measured formation enthalpies by 0.05 eV per atom and volumes by 1.5% on average. Its competing phases and elements may have used any of our builds. Put on one zero, their energies agreed within 0.13 meV per atom in nine of ten, but about one magnetic run in fifty ended in another state."}, "notes": ["A learned potential took the relaxation's first steps, and DFT finished it. No distortion of lower symmetry was looked for, except any that an order of spins or orbitals brings, so the crystal may be unstable against one.", "The values with spin–orbit coupling rest on a further run, with no atom moved. All the others leave it out.", "The hull is built from a list of measured and predicted phases of these elements, in the same method. Most of those were relaxed by a learned potential and then loosely by DFT, which in a few left the potential's cell as it was.", "In our tests the cohesive energies of 22 transition metals missed by 0.4 eV per atom on average, and a compound carries its elements' errors in proportion.", "The states at the Fermi level are averaged over about 0.1 eV.", "A label such as Hf1 counts that element's sites, in the structure's order.", "The formation energy is relative to hcp Hf, hcp Ru and diamond Ge.", "Our list of phases has no other structure of this formula, so none was compared."], "structure": {"cell": {"a": 3.222, "b": 4.462, "c": 8.917}, "sites": [["Hf", "1a", 0, 0, 0], ["Hf", "2r", 0, 0.5, 0.2598], ["Ru", "1f", 0.5, 0.5, 0], ["Ru", "1h", 0.5, 0.5, 0.5], ["Ru", "2s", 0.5, 0, 0.2592], ["Ge", "1c", 0, 0, 0.5]], "relaxed_in": "r²SCAN", "before_relaxation": {"source": "a calculated one from the Alexandria database", "space_group": "Pmmm", "cell": {"a": 3.24, "b": 4.485, "c": 8.978}, "sites": [["Hf", "1a", 0, 0, 0], ["Hf", "2r", 0, 0.5, 0.2595], ["Ru", "1f", 0.5, 0.5, 0], ["Ru", "1h", 0.5, 0.5, 0.5], ["Ru", "2s", 0.5, 0, 0.2583], ["Ge", "1c", 0, 0, 0.5]]}}, "values": {"formation_energy_eV_per_atom": -0.728, "energy_above_hull_meV_per_atom": 51, "cohesive_energy_eV_per_atom": 6.75, "band_gap_eV": 0.0, "states_at_fermi_level_per_eV_per_atom": 0.09, "unenhanced_sommerfeld_coefficient_mJ_per_K2_per_mol_of_atoms": 0.21, "density_g_per_cm3": 13.12, "volume_Å3_per_atom": 16.02, "magnetic_order": "none", "formation_energy_with_spin_orbit_eV_per_atom": -0.735, "band_gap_with_spin_orbit_eV": 0.0, "states_at_fermi_level_with_spin_orbit_per_eV_per_atom": 0.08, "dimensions_of_bonding": 3, "is_polar": false, "nearest_neighbours_Å": {"Hf–Ru": 2.68, "Ru–Ge": 2.68}, "neighbours": {"Hf1": "8 Ru (4 at 2.75 and 4 at 2.82 Å) and 6 Hf at 3.22 Å", "Hf2": "8 Ru (2 at 2.68, 4 at 2.75 and 2 at 2.82 Å), 2 Ge at 3.09 Å and 4 Hf at 3.22 Å", "Ru1": "8 Hf (4 at 2.75 and 4 at 2.82 Å) and 6 Ru (4 at 3.21 and 2 at 3.22 Å)", "Ru2": "4 Hf at 2.68 Å, 4 Ge at 2.75 Å and 4 Ru at 3.10 Å", "Ru3": "2 Ge at 2.68 Å, 6 Hf (4 at 2.75 and 2 at 2.82 Å) and 6 Ru (2 at 3.10, 2 at 3.21 and 2 at 3.22 Å)", "Ge": "8 Ru (4 at 2.68 and 4 at 2.75 Å) and 4 Hf at 3.09 Å"}, "shortest_distances_of_other_pairs_Å": {"Ge–Ge": 3.22}, "lowest_mixture_of_other_formulas": [{"formula": "HfRu", "space_group": "Pm-3m", "share_of_atoms": 0.5, "formation_energy_eV_per_atom": -0.864, "structure_is_from": "the Materials Project"}, {"formula": "Ru2HfGe", "space_group": "Fm-3m", "share_of_atoms": 0.5, "formation_energy_eV_per_atom": -0.694, "structure_is_from": "the Materials Project"}], "energy_above_that_mixture_meV_per_atom": 51}, "notes_on_the_results": {"notes": ["No lower state came from starting with parallel spins.", "Its electrons could fill whole bands, but these overlap the next by at least 0.72 eV."]}, "run_times": {"relaxation_and_ground_state": ["The learned potential PET-MAD, first guess at the structure, which DFT may not use (8 atoms): 12 s on 4 vCPUs (Intel Xeon).", "r²SCAN single point, 5 runs (8 atoms): from 10 s (240 k-points, light settings) to 22 s (640 k-points) on 4 vCPUs (AMD EPYC), summing to 72 s.", "r²SCAN relaxation (8 atoms, 288 k-points, 6 steps): 15 s on 16 vCPUs (AMD EPYC).", "r²SCAN single point with band energies (8 atoms, 378 k-points, bands at 296 k-points): 14 s on 16 vCPUs (AMD EPYC).", "r²SCAN single point with density of states (8 atoms, 180 k-points, 1,440-point k-mesh for the density of states): 13 s on 16 vCPUs (AMD EPYC).", "r²SCAN+SOC single point with density of states (8 atoms, 180 k-points, 1,440-point k-mesh for the density of states): 44 s on 16 vCPUs (AMD EPYC).", "Together these used 29 vCPU-minutes."]}}